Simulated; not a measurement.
{"formula": "CaNpBr6", "space_group": "C2/m", "property": "magnetic ground state among collinear orders", "method": {"name": "r²SCAN+rVV10", "program": "dft", "known_error": "On compounds of Ce, Yb and the actinides in our tests, it told rightly whether a magnet has a net moment or is an antiferromagnet in 29 of 41, and gave moments to 30 of 43 that have no magnetic order."}, "notes": ["The moments are spins alone, and a site's is that within a sphere whose radius is about 0.4 of its atom's shortest bond.", "The values with spin–orbit coupling rest on a further run, with no atom moved and the spins started along c. All the others leave it out. A small change in an actinide's spin doesn't show that the coupling matters little.", "A partly filled 5f shell has several states in r²SCAN, and a calculation can end in one that is up to 0.1 eV per atom above the lowest, with another gap and another ranking of the magnetic orders.", "The moments on neptunium are the spins alone, without the orbital moment, which opposes the spin and is usually as large or larger. The real moments on neptunium, and their order, may be quite different, or they may vanish.", "The fillings of the 5f orbitals in these states weren't compared, so some of the difference between them may not be a coupling of the spins.", "r²SCAN puts the filled 5f levels of neptunium too high and the empty ones too low, so the real gap may be much wider than r²SCAN's, as it was by 1.5 to 2 eV in our tests of three dioxides."], "caution": "Some of these results are doubtful; see the notes after them.", "values": {"magnetic_order": "antiferromagnetic", "kind_of_order_is_decided_in_this_method": true, "net_moment_μB_per_formula_unit": 0.0, "site_moments_μB": {"Np": [2.96, -2.96]}, "with_spin_orbit": {"sizes_of_spin_moments_μB": {"Np": 2.81}}, "without_it_on_the_same_k_points": {"sizes_of_spin_moments_μB": {"Np": 2.96}}, "list_of_orders": [{"order": "the ground state's order (spins opposed in half of the Np–Np pairs at 6.78 Å and all at 7.03 Å)", "energy_meV_per_magnetic_atom": -145}, {"order": "spins opposed in half of the Np–Np pairs at 6.78 Å and none at 7.03 Å", "energy_meV_per_magnetic_atom": -0.1}, {"order": "parallel spins", "energy_meV_per_magnetic_atom": 0}, {"order": "spins opposed in all of the Np–Np pairs at 6.78 Å and none at 7.03 Å", "energy_meV_per_magnetic_atom": 0.2}]}, "structure": {"cell": {"a": 7.005, "b": 11.664, "c": 6.975, "beta": 107.25}, "sites": [["Ca", "2a", 0, 0, 0], ["Np", "2d", 0, 0.5, 0.5], ["Br", "4i", 0.2497, 0, 0.7376], ["Br", "8j", 0.2364, 0.3353, 0.7455]], "relaxed_in": "r²SCAN+rVV10", "starting_structure": "a calculated one from the Alexandria database"}, "ground_state": {"method": "r²SCAN+rVV10", "program": "dft", "energy_above_hull_meV_per_atom": 1}, "notes_on_the_results": {"notes": ["By their coarse meshes of k-points, the list's energies can be several meV off.", "Spins are opposed in half of the Np–Np pairs at 6.80 Å and in all at 6.97 Å. The spins form alternating (1 1 −1) layers, 5.1 Å apart. With its spins parallel, the net moment is 3.00 μB per formula unit, which counts the spin outside the spheres too.", "This is the lowest state found from 11 collinear starts. The list's distances and energies, per Np, are from rougher runs with fewer k-points, on the structure relaxed from parallel spins. With the two compared states relaxed and with the full k-points, this state lies 147 meV per Np below parallel spins. The list leaves out further states, from +0.3 up."]}}